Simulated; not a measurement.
{"formula": "SrZnBi2", "space_group": "I4/mmm", "property": "surface energy and work function", "of": {"face": "(1 0 3)", "terminations": ["Bi, with Sr at 0.56 Å beneath it as cut", "Sr, with Zn at 0.41 Å beneath it as cut"]}, "method": {"name": "r²SCAN+rVV10 on a slab", "program": "dft", "known_error": "In our r²SCAN tests, work functions were 0.2 eV too low on average and up to 0.7 (37 faces of 16 crystals), and five elements' mean surface energies within 21% of measurement; compounds' are untested."}, "notes": ["The surface stress is rough: in our test on one face of a metal, it went from 0.8 to 1.9 N/m with the mesh and the thickness.", "The slab's two sides differ, so its energy and stress are their means, and any pair of numbers is in the order of the terminations.", "The slab is bare and stoichiometric. A learned potential (PET-OMat) chose its cut and starting positions, from which r²SCAN+rVV10 relaxed it, with its middle held. A reconstruction may have been missed, and no other thickness was tried.", "The values leave out spin–orbit coupling."], "structure": {"cell": {"a": 4.539, "c": 22.73}, "sites": [["Sr", "4e", 0, 0, 0.1188], ["Zn", "4d", 0, 0.5, 0.25], ["Bi", "4c", 0, 0.5, 0], ["Bi", "4e", 0, 0, 0.3258]], "relaxed_in": "r²SCAN+rVV10", "starting_structure": "a calculated one from the Materials Project", "slab": {"atoms": 24, "thickness_A": 11.7, "surface_cell": {"a": 4.54, "b": 13.44, "gamma": 99.7}}}, "values": {"mean_surface_energy_J_per_m2": 0.59, "work_function_eV": [3.62, 2.95], "mean_tensile_surface_stress_averaged_over_directions_N_per_m": 0.4, "outer_atoms_move_out_from_slab_middle_A": [{"Bi": 0.04}, {"Sr": -0.33}]}, "ground_state": {"method": "r²SCAN+rVV10", "program": "dft", "energy_above_hull_meV_per_atom": 18, "magnetic_order": "none"}, "notes_on_the_results": {"notes": ["The cut breaks 10.0 Sr–Bi (3.45 to 3.53 Å), 10.0 Sr–Zn (3.75 Å), 3.3 Bi–Bi (3.21 Å), 3.3 Zn–Bi (2.85 Å) and 3.3 Zn–Zn (3.21 Å) bonds per nm², for the two new faces together.", "Another cut of this face gives 0.59 J/m².", "Another cut of this face gives 0.66 J/m², as the mean of its two sides.", "The remaining notes are on the crystal's structure and ground state.", "Spin–orbit coupling takes the ground state's density of states at the Fermi level from 0.16 to 0.19 per eV per atom."]}, "run_times": {"this_property": ["The learned potential PET-OMat, first guess at the structure, which DFT may not use (8 atoms): 8 s on 4 vCPUs (Intel Xeon).", "The learned potential PET-OMat, screening and relaxations of candidate slabs, 4 runs (at most 112 atoms): from 32 s (1 face) to 5.8 min (13 faces) on 16 vCPUs, summing to 8.9 min.", "r²SCAN+rVV10 relaxation in a fixed cell, 8 runs (cell with vacuum): from 16 s (16 atoms, 64 k-points, 5 steps) to 2.8 min (48 atoms, 16 k-points, 7 steps) on 16 vCPUs (AMD EPYC), summing to 13 min.", "r²SCAN+rVV10 single point, 15 runs: from 18 s (16 atoms, 144 k-points, cell with vacuum) to 2.0 min (48 atoms, 36 k-points, cell with vacuum) on 16 vCPUs (AMD EPYC), summing to 16 min.", "Together these used 10 vCPU-hours.", "These runs were for 8 cuts of its faces together."]}}